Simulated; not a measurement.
{"subject": "Si₃Ge with V on 2.08% of the Si sites (7.5×10²⁰ cm⁻³)", "series": ["Dopants on 2.08% of the Si sites of Si₃Ge (7.5×10²⁰ cm⁻³)", "V on Si in Si₃Ge"], "host": {"name": "Si₃Ge", "space_group": "P-4m2", "conventional_vectors_ang": {"a": [0.0, -3.886, 0.0], "b": [3.886, 0.0, 0.0], "c": [0.0, 0.0, 5.493]}, "about": "Its lattice was relaxed beforehand in our DFT code, with r²SCAN. It's an ordered model of an alloy whose real crystals are usually disordered.", "conduction_edge_at": "M", "valence_edge_at": "Γ"}, "cell": {"about": "One neutral dopant in a periodic cell with the undoped lattice, so the dopants form an ordered array, all of them substitutional, with no pairs, clusters or compensating defects. It doesn't show whether so much can be dissolved, or how much of it would be active in a real sample. In particular, one neutral dopant can't form a negative DX centre by taking another's electron.", "formula": "Ge16Si47V", "nearest_dopants_apart_ang": 11.0, "vectors_ang": [[0.0, 0.0, -10.985], [7.771, 7.771, 5.493], [7.771, -7.771, -5.493]]}, "structure": {"method": "r²SCAN in VASP 6.6.1 (our patched build), on a k-mesh of 3×3×3, through Γ, with our own optimiser. PBEsol first relaxed 12 starts with no symmetry in a cell of 64 atoms: the dopant on each of the 2 distinct sites, and on the best one or two, with its neighbours moved out or in, with a bond broken in either of two ways, and shaken. r²SCAN then relaxed the lowest few there, each with the symmetry that it nearly had, and the best once more with no symmetry and a bond stretched. A form with less symmetry is taken only if it's lower by about 0.03 eV. In r²SCAN, a dopant whose valence differs from the replaced atom's began with a moment, and unless one is given lost it, or was lower without it. A hybrid's own relaxation, which wasn't run, might trap a carrier that this leaves free.", "site": "Si 2g, beside 2 Si and 2 Ge", "point_group": "mm2", "keeps_the_site's_symmetry": true, "dopant's_move_ang": 0.05, "bonds_ang": ["Si 2.438", "Si 2.438", "Ge 2.457", "Ge 2.457"], "moment_bohr_magnetons": 1.03, "the_replaced_atom's_bonds_ang": ["Si 2.362", "Si 2.362", "Ge 2.396", "Ge 2.396"], "atoms_near_the_dopant_ang": ["V 0.000 0.000 0.000", "Si 2.029 0.000 1.352", "Si -2.029 0.000 1.353", "Ge 0.000 -1.936 -1.512", "Ge 0.000 1.936 -1.512", "Si 1.957 -1.950 2.662", "Si -1.957 -1.950 2.662", "Si -1.957 1.950 2.662", "Si 1.957 1.950 2.662", "Si 0.000 3.860 -0.054", "Si 0.000 -3.860 -0.054", "Si 3.907 0.000 -0.063", "Si -3.907 0.000 -0.063", "Si 1.954 -1.950 -2.885", "Si -1.954 -1.950 -2.885", "Si -1.954 1.950 -2.885", "Si 1.954 1.950 -2.885"], "other_forms": [{"energy_over_it_eV": 0.04, "site": "Si 2g, beside 2 Si and 2 Ge", "point_group": "mm2", "keeps_the_site's_symmetry": true, "dopant's_move_ang": 0.03, "bonds_ang": ["Si 2.455", "Si 2.455", "Ge 2.467", "Ge 2.467"], "moment_bohr_magnetons": 2.53}, {"energy_over_it_eV": 0.03, "site": "Si 2g, beside 2 Si and 2 Ge", "point_group": "m", "keeps_the_site's_symmetry": false, "dopant's_move_ang": 0.02, "bonds_ang": ["Si 2.440", "Si 2.440", "Ge 2.450", "Ge 2.451"], "moment_bohr_magnetons": 1.07}, {"energy_over_it_eV": 0.21, "site": "Si 1c, beside 4 Si", "point_group": "-42m", "keeps_the_site's_symmetry": true, "dopant's_move_ang": 0.0, "bonds_ang": ["Si 2.434", "Si 2.434", "Si 2.434", "Si 2.434"], "moment_bohr_magnetons": 1.13}], "notes": ["Another site or form lies close, and the other methods might prefer it."]}, "lattice_strain": {"method": "r²SCAN in VASP 6.6.1 (our patched build): the doped cell's stress, less the undoped cell's and corrected for the plane waves' cutoff and the forces left on its atoms, over the host's stiffness. This is the strain that would free the cell, to first order, averaged over the dopant's orientations. It includes the free carriers' own effect. The bands below are at the undoped lattice, and the gap's further change is the undoped host's under this strain, in r²SCAN.", "known_error": "Against measured lattices, for 17 dopants in Si, Ge, diamond, GaAs, GaSb and two oxides, the median error in the strain over the dopants' density was 0.25 Å³, or 9%, with every sign right, which passed our check. In those oxides, Nb's in SrTiO₃ was 1% too large, and Sn's in In₂O₃ 37% too small. It has no layered host.", "mean_linear_strain_percent": 0.128, "by_axis_percent": {"across c": 0.027, "along c": 0.331}, "linear_strain_over_the_dopants'_density_ang3": 1.7, "gap's_further_change_eV": -0.009}, "bands": {"method": "Each method is a self-consistent run in VASP 6.6.1 (our patched build) on the structure above, with a Gaussian smearing of 0.08 eV and no spin–orbit coupling. Our own script unfolds its orbitals by projecting them on the host's Bloch states. A doped cell's band edge is where most of the weight of the host's edge state has gone, so the dopant's own states may lie in the gap beyond it. Where the dopant splits degenerate states, an edge or valley is the mean of those that fold onto one k-point of the cell. Changes are from the same cell with no dopant, and an edge's own shift is against the mean potential at the cores of the host's atoms beyond the dopant's neighbours. A share on an atom is that of the weight within all the atoms' spheres. Carriers count as free where over half of their orbital (or 35%, if that gives a whole number of them) lies on the host's few states nearest the edge, or nearly all on its nearest dozen, and the edge itself holds some. Two filled orbitals that share one such state evenly count as one. The plane waves reach 330 eV, with the PAW files Ge_GW, Si_GW and V_sv. Levels are from the doped cell's valence edge, and their ranges are over the k-points that were run. The dopant's own are the states with over a quarter of their weight on it, within the energies that were looked at.", "known_error": "Which of a dopant's carriers are bound, and its own levels, weren't checked against measurements, and one dopant in a cell can't be a mixture of charge states. Mo on 6.25% of In₂O₃'s In sites has no free electrons here in HSE06, though measured Mo-doped films have 2 to 5×10²⁰ cm⁻³. In our tests on F in ZnO and Al in Si, a cutoff of 620 eV with finer grids moved the meta-GGAs' change of gap, Fermi level and mass by at most 1%. For Al in 54 atoms of Si, a finer k-mesh moved HSE06's by 3%, 1% and under 1%. The array's shape matters. For 147 dopants in two shapes of cell, scaled to one concentration, r²SCAN's change of gap differed by a median of 0.012 eV (28% of it), and for one in ten by over 0.04 eV, or more than its own size. ", "HSE06, a screened hybrid": {"k_mesh": "2×2×2, shifted off Γ", "spin": "It was started with a moment, and the array's moments are all parallel. An edge's level is the two spins' mean.", "outcome": "It gives no free carriers.", "moment_bohr_magnetons": {"cell": 1.0, "in_the_dopant's_sphere": 1.58, "in_its_neighbours'": -0.26}, "undoped_gap_eV": 0.908, "gap_change_eV": 0.227, "conduction_edge": {"shift_eV": 0.064, "weight_kept_percent": 87, "on_the_dopant_percent": 1.8, "minority_spin_over_majority_eV": 0.0}, "valence_edge": {"shift_eV": -0.163, "weight_kept_percent": 79, "on_the_dopant_percent": 10.0, "split_in_the_majority_spin_between": [{"shift_eV": -0.246, "weight_percent": 79}, {"shift_eV": 1.283, "weight_percent": 8}, {"shift_eV": 1.443, "weight_percent": 8}], "minority_spin_over_majority_eV": 0.166}, "gap_between_the_cell's_filled_and_empty_bands_at_the_k_points_run_eV": 0.818, "next_valleys": [{"band": "conduction", "at": "0.33 of the way from Γ to Z", "from_the_edge_when_undoped_eV": 0.179, "change_eV": -0.027}], "impurity_bands_in_the_gap": [{"spin": "majority", "mean_eV": 1.08, "range_eV": [0.91, 1.19], "filled_percent": 0, "on_the_dopant_percent": 77, "on_its_neighbours_percent": 4, "can_hold_electrons": 1}], "dopant's_own_levels": [{"shell": "d", "lies": "in the conduction band", "spin": "majority", "mean_eV": 1.34, "filled_percent": 0, "on_the_dopant_percent": 57}, {"shell": "d", "lies": "in the conduction band", "spin": "minority", "mean_eV": 2.02, "filled_percent": 0, "on_the_dopant_percent": 41}], "energies_looked_at_eV": [-1.1, 3.8], "notes": ["The cell's own gap is narrower than that between these edges, since other states lie between them."]}, "r²SCAN, a meta-GGA": {"k_mesh": "6×6×6, shifted off Γ", "spin": "It was started with a moment, and the array's moments are all parallel. An edge's level is the two spins' mean.", "outcome": "It gives no free carriers.", "moment_bohr_magnetons": {"cell": 1.02, "in_the_dopant's_sphere": 1.29, "in_its_neighbours'": -0.17}, "undoped_gap_eV": 0.553, "gap_change_eV": 0.253, "conduction_edge": {"shift_eV": 0.079, "weight_kept_percent": 88, "on_the_dopant_percent": 1.3, "minority_spin_over_majority_eV": 0.002}, "valence_edge": {"shift_eV": -0.173, "weight_kept_percent": 78, "on_the_dopant_percent": 14.0, "split_in_the_majority_spin_between": [{"shift_eV": -0.238, "weight_percent": 78}, {"shift_eV": 1.018, "weight_percent": 9}, {"shift_eV": 1.16, "weight_percent": 8}], "minority_spin_over_majority_eV": 0.129}, "gap_between_the_cell's_filled_and_empty_bands_at_the_k_points_run_eV": 0.09, "next_valleys": [{"band": "conduction", "at": "0.33 of the way from Γ to Z", "from_the_edge_when_undoped_eV": 0.189, "change_eV": null}], "impurity_bands_in_the_gap": [{"spin": "majority", "mean_eV": 0.28, "range_eV": [0.16, 0.36], "filled_percent": 1, "on_the_dopant_percent": 84, "on_its_neighbours_percent": 3, "can_hold_electrons": 1}], "dopant's_own_levels": [{"shell": "d", "lies": "in the valence band", "spin": "majority", "mean_eV": -0.58, "range_eV": [-1.29, -0.23], "filled_percent": 100, "on_the_dopant_percent": 51}, {"shell": "d", "lies": "in the gap", "spin": "majority", "mean_eV": 0.28, "range_eV": [0.17, 0.36], "filled_percent": 1, "on_the_dopant_percent": 84}, {"shell": "d", "lies": "in the conduction band", "spin": "majority", "mean_eV": 1.2, "range_eV": [0.93, 1.65], "filled_percent": 0, "on_the_dopant_percent": 44}, {"shell": "d", "lies": "in the conduction band", "spin": "minority", "mean_eV": 1.5, "range_eV": [0.75, 2.97], "filled_percent": 0, "on_the_dopant_percent": 48}], "energies_looked_at_eV": [-1.1, 3.2], "notes": ["The cell's own gap is narrower than that between these edges, since other states lie between them."]}, "TASK, a meta-GGA made for band gaps": {"k_mesh": "6×6×6, shifted off Γ", "spin": "It was started with a moment, and the array's moments are all parallel. An edge's level is the two spins' mean.", "outcome": "It gives no free carriers.", "moment_bohr_magnetons": {"cell": 1.14, "in_the_dopant's_sphere": 1.68, "in_its_neighbours'": -0.29}, "undoped_gap_eV": 0.757, "gap_change_eV": 0.243, "conduction_edge": {"shift_eV": 0.075, "weight_kept_percent": 88, "on_the_dopant_percent": 1.3, "minority_spin_over_majority_eV": 0.008}, "valence_edge": {"shift_eV": -0.168, "weight_kept_percent": 78, "on_the_dopant_percent": 14.0, "split_in_the_majority_spin_between": [{"shift_eV": -0.262, "weight_percent": 78}, {"shift_eV": 1.158, "weight_percent": 10}, {"shift_eV": 1.303, "weight_percent": 9}], "minority_spin_over_majority_eV": 0.188}, "gap_between_the_cell's_filled_and_empty_bands_at_the_k_points_run_eV": -0.057, "next_valleys": [{"band": "conduction", "at": "0.33 of the way from Γ to Z", "from_the_edge_when_undoped_eV": 0.254, "change_eV": -0.068}], "impurity_bands_in_the_gap": [{"spin": "majority", "mean_eV": 0.15, "range_eV": [0.05, 0.22], "filled_percent": 7, "on_the_dopant_percent": 85, "on_its_neighbours_percent": 3, "can_hold_electrons": 1}], "dopant's_own_levels": [{"shell": "d", "lies": "in the valence band", "spin": "majority", "mean_eV": -0.64, "range_eV": [-1.43, -0.29], "filled_percent": 100, "on_the_dopant_percent": 51}, {"shell": "d", "lies": "in the gap", "spin": "majority", "mean_eV": 0.15, "range_eV": [0.05, 0.22], "filled_percent": 7, "on_the_dopant_percent": 85}, {"shell": "d", "lies": "in the conduction band", "spin": "majority", "mean_eV": 1.27, "range_eV": [1.03, 1.71], "filled_percent": 0, "on_the_dopant_percent": 50}, {"shell": "d", "lies": "in the conduction band", "spin": "minority", "mean_eV": 2.02, "range_eV": [1.17, 3.71], "filled_percent": 0, "on_the_dopant_percent": 42}], "energies_looked_at_eV": [-1.1, 3.6], "notes": ["The cell's own gap is negative, as its filled and empty bands overlap."]}, "LAK, a meta-GGA made for gaps and bonding": {"k_mesh": "6×6×6, shifted off Γ", "spin": "It was started with a moment, and the array's moments are all parallel. An edge's level is the two spins' mean.", "outcome": "It gives no free carriers.", "moment_bohr_magnetons": {"cell": 1.0, "in_the_dopant's_sphere": 1.29, "in_its_neighbours'": -0.19}, "undoped_gap_eV": 0.929, "gap_change_eV": 0.214, "conduction_edge": {"shift_eV": 0.056, "weight_kept_percent": 84, "on_the_dopant_percent": 3.0, "minority_spin_over_majority_eV": 0.004}, "valence_edge": {"shift_eV": -0.158, "weight_kept_percent": 81, "on_the_dopant_percent": 13.0, "split_in_the_majority_spin_between": [{"shift_eV": -0.22, "weight_percent": 81}, {"shift_eV": 1.198, "weight_percent": 8}, {"shift_eV": 1.336, "weight_percent": 7}], "minority_spin_over_majority_eV": 0.124}, "gap_between_the_cell's_filled_and_empty_bands_at_the_k_points_run_eV": 0.359, "next_valleys": [{"band": "conduction", "at": "0.33 of the way from Γ to Z", "from_the_edge_when_undoped_eV": 0.156, "change_eV": null}], "conduction_band_at_the_level_that_one_electron_for_each_dopant_would_reach": {"slope_over_the_undoped_band's": 0.7, "at_each_pair_of_k_points": [0.68, 0.71], "with_only_the_seven_nearest_put_down_to_the_array": 0.69, "with_the_array's_own_slowing": 0.65, "weight_kept_percent": 60, "on_the_dopant_percent": 32.0, "mostly_in_its_shell": "d", "on_the_replaced_atom_when_undoped_percent": 1.5}, "impurity_bands_in_the_gap": [{"spin": "majority", "mean_eV": 0.54, "range_eV": [0.43, 0.6], "filled_percent": 0, "on_the_dopant_percent": 86, "on_its_neighbours_percent": 3, "can_hold_electrons": 1}], "dopant's_own_levels": [{"shell": "d", "lies": "in the valence band", "spin": "majority", "mean_eV": -0.6, "range_eV": [-1.29, -0.23], "filled_percent": 100, "on_the_dopant_percent": 50}, {"shell": "d", "lies": "in the gap", "spin": "majority", "mean_eV": 0.54, "range_eV": [0.44, 0.6], "filled_percent": 0, "on_the_dopant_percent": 86}, {"shell": "d", "lies": "in the conduction band", "spin": "majority", "mean_eV": 1.4, "range_eV": [1.11, 1.89], "filled_percent": 0, "on_the_dopant_percent": 49}, {"shell": "d", "lies": "in the conduction band", "spin": "minority", "mean_eV": 1.7, "range_eV": [1.0, 2.67], "filled_percent": 0, "on_the_dopant_percent": 52}], "energies_looked_at_eV": [-1.1, 3.5], "notes": ["The cell's own gap is narrower than that between these edges, since other states lie between them."]}}, "run_times": ["PBEsol relaxation of a doped cell in VASP, 12 runs (64 atoms): 451 to 1,546 s each on 8 vCPUs (AMD EPYC, Intel Xeon).", "r²SCAN relaxation of a doped cell in VASP, 4 runs (64 atoms): 615 to 2,115 s each on 32 vCPUs (AMD EPYC, Intel Xeon).", "r²SCAN relaxation of a doped cell in VASP (64 atoms): 1,267 s on 16 vCPUs (AMD EPYC).", "r²SCAN stress of the doped cell in VASP (64 atoms): 2,772 s on 32 vCPUs (Intel Xeon).", "r²SCAN stress of the undoped cell in VASP (64 atoms): 1,461 s on 32 vCPUs (AMD EPYC).", "r²SCAN bands of the doped cell in VASP (64 atoms): 2,428 s on 32 vCPUs (AMD EPYC).", "r²SCAN bands of the undoped cell in VASP (64 atoms): 530 s on 32 vCPUs (Intel Xeon).", "TASK bands of the doped cell in VASP (64 atoms): 3,712 s on 32 vCPUs (AMD EPYC).", "TASK bands of the undoped cell in VASP (64 atoms): 717 s on 32 vCPUs (Intel Xeon).", "LAK bands of the doped cell in VASP (64 atoms): 3,307 s on 32 vCPUs (AMD EPYC).", "LAK bands of the undoped cell in VASP (64 atoms): 839 s on 32 vCPUs (Intel Xeon).", "HSE06 bands of the doped cell in VASP (64 atoms): 5,002 s on 32 vCPUs (AMD EPYC).", "HSE06 bands of the undoped cell in VASP (64 atoms): 1,950 s on 32 vCPUs (AMD EPYC)."]}